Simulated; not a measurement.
{"material": "amorphous Hf₀.₉Si₀.₁O₂ on Ge", "family": "amorphous insulators on silicon, germanium and other cubic channels", "design": {"channel": "Ge", "host": "Hf", "guest": "Si", "share": 0.1, "nitrogen": 0}, "what": "one cell of amorphous Hf₀.₉Si₀.₁O₂", "formula": "Hf30O66Si3", "method": "Quenched from the melt with the learned potential PET-MAD, which also gave the vibrations, and relaxed with its cell in r²SCAN (our DFT code). The gap with vibrations is from one snapshot, so its difference from the gap at rest is noisy. A gap is at Γ. It passes over one filled level for every 20 anions, and up to as many empty ones that are spread over fewer than ten atoms. The optical permittivity is from r²SCAN in VASP.", "check_against_measurements": {"summary": "This method failed its check, against internal photoemission from one group on 12 channels and photoemission from seven groups on silicon. Between channels, a change in the insulator's conduction edge over the channel's valence edge was 0.68 eV off (root mean square), where 0.5 was allowed and predicting no change gives 0.70. A change of insulator was 0.69 eV off for electrons, against 0.64, and 0.87 for holes, against 0.92. Without silica, both were about twice as far off as predicting no change. Against internal photoemission, the conduction edges of insulators other than silica lay 0.5 eV too low on silicon, on average, and 0.5 eV too high on germanium. Barriers for holes were 0.7 eV too high on average, and Al₂O₃'s and HfO₂'s on silicon 0.9 to 2.3 eV too high. Nine of the alloy channels weren't compared, SiGe among them. The channel's gap, which the barrier for electrons subtracts, is unchecked, as are the density, the permittivity and the bonds.", "properties": {}}, "caveats": ["By our own rule, a cell is partly crystallised if its cations' strongest Bragg peak is over half a perfect crystal's. Glassy ones have 0.15 to 0.4 of it, and some lie between.", "The hybrid's gaps of these glasses can miss those of real films by about 2 eV either way. Silica's is 9.9 eV against a measured 8.9 (Afanas'ev and Stesmans, 2000)."], "quench_ps": 13.8, "partly_crystallised": false, "density_g_cm3": 7.673, "optical_permittivity_zz": 3.608, "gap_ev": {"r2scan": 4.45, "hse06": 5.526, "dielectric_dependent_pbe0": 6.54, "dielectric_dependent_pbe0_with_vibrations": 6.087}, "cations": {"Hf": {"anions_around": 6.067, "median_bond_angstrom": 2.095}, "Si": {"anions_around": 4.0, "median_bond_angstrom": 1.628}}, "largest_force_left_ev_angstrom": 0.049, "structure_from_learned_potential": {"lattice_angstrom": [[11.205, 0.0, 0.0], [0.0, 11.205, 0.0], [0.0, 0.0, 11.205]], "sites_fractional": [["Hf", 0.7142, 0.4868, 0.6663], ["O", 0.878, 0.4241, 0.6339], ["O", 0.3253, 0.5495, 0.8954], ["O", 0.3095, 0.0105, 0.8454], ["Hf", 0.3035, 0.8866, 0.4373], ["Hf", 0.7257, 0.6295, 0.914], ["Hf", 0.3808, 0.2236, 0.4041], ["Hf", 0.3809, 0.548, 0.5777], ["O", 0.9073, 0.6209, 0.8824], ["O", 0.6729, 0.9304, 0.1331], ["O", 0.6837, 0.6591, 0.7283], ["Hf", 0.1152, 0.6549, 0.3927], ["O", 0.3885, 0.3676, 0.5392], ["O", 0.1378, 0.8442, 0.363], ["O", 0.1667, 0.4251, 0.0922], ["Hf", 0.9905, 0.9595, 0.3697], ["Hf", 0.346, 0.0237, 0.681], ["O", 0.765, 0.0924, 0.5789], ["Hf", 0.736, 0.3107, 0.9708], ["O", 0.7783, 0.6394, 0.0875], ["O", 0.8893, 0.5985, 0.3173], ["O", 0.6769, 0.827, 0.5123], ["O", 0.173, 0.5867, 0.2388], ["O", 0.474, 0.0849, 0.0614], ["O", 0.2227, 0.5264, 0.6814], ["Hf", 0.5676, 0.7673, 0.6442], ["O", 0.9265, 0.881, 0.522], ["O", 0.7361, 0.8099, 0.9362], ["Hf", 0.823, 0.7287, 0.4432], ["Hf", 0.0304, 0.9232, 0.6585], ["Hf", 0.2451, 0.6692, 0.7932], ["O", 0.7151, 0.4539, 0.8532], ["O", 0.5103, 0.6467, 0.5035], ["O", 0.2456, 0.2019, 0.9981], ["Hf", 0.4863, 0.4572, 0.8949], ["Hf", 0.9044, 0.4595, 0.4536], ["O", 0.8387, 0.2414, 0.8243], ["Hf", 0.1948, 0.352, 0.7283], ["O", 0.3589, 0.3175, 0.7944], ["O", 0.5594, 0.2835, 0.9067], ["Hf", 0.8777, 0.2413, 0.2229], ["O", 0.1684, 0.6857, 0.9676], ["O", 0.8798, 0.8351, 0.3037], ["O", 0.7512, 0.5643, 0.5036], ["O", 0.4147, 0.5954, 0.1895], ["Si", 0.9054, 0.115, 0.8567], ["Hf", 0.503, 0.2799, 0.6681], ["O", 0.7262, 0.1906, 0.1217], ["O", 0.0823, 0.4699, 0.4176], ["O", 0.5008, 0.1614, 0.5275], ["O", 0.0648, 0.2786, 0.6188], ["O", 0.2709, 0.6597, 0.4763], ["Hf", 0.4915, 0.4007, 0.1983], ["O", 0.109, 0.7884, 0.7642], ["O", 0.682, 0.7102, 0.2857], ["Hf", 0.6239, 0.0136, 0.5198], ["Hf", 0.0876, 0.2727, 0.0157], ["O", 0.8972, 0.8599, 0.7797], ["O", 0.6533, 0.4232, 0.0994], ["O", 0.651, 0.9024, 0.7363], ["O", 0.4196, 0.8242, 0.3253], ["O", 0.4566, 0.913, 0.5779], ["O", 0.1904, 0.2504, 0.4123], ["O", 0.0014, 0.1217, 0.96], ["O", 0.0623, 0.0659, 0.5068], ["O", 0.3222, 0.0529, 0.3977], ["Hf", 0.1611, 0.3933, 0.276], ["O", 0.5839, 0.4996, 0.3149], ["Hf", 0.8616, 0.2343, 0.6218], ["Hf", 0.5098, 0.676, 0.3209], ["O", 0.3356, 0.3783, 0.2974], ["Hf", 0.7407, 0.5355, 0.228], ["O", 0.9118, 0.0754, 0.2721], ["Hf", 0.2725, 0.5639, 0.0749], ["O", 0.0577, 0.2633, 0.2071], ["O", 0.5159, 0.4734, 0.7015], ["O", 0.6775, 0.3107, 0.6355], ["Hf", 0.6002, 0.0796, 0.1825], ["O", 0.7899, 0.0316, 0.8859], ["O", 0.3969, 0.6985, 0.7041], ["Hf", 0.7962, 0.814, 0.14], ["O", 0.9031, 0.2732, 0.4538], ["O", 0.8143, 0.3895, 0.2994], ["O", 0.6258, 0.0338, 0.3535], ["O", 0.0943, 0.3612, 0.8605], ["O", 0.9773, 0.6559, 0.5105], ["O", 0.8957, 0.3269, 0.0573], ["O", 0.5529, 0.6085, 0.9458], ["Hf", 0.0021, 0.7556, 0.9156], ["O", 0.504, 0.2327, 0.27], ["O", 0.2526, 0.171, 0.6224], ["Hf", 0.3971, 0.155, 0.9248], ["O", 0.4832, 0.122, 0.7512], ["O", 0.3997, 0.413, 0.0483], ["Si", 0.136, 0.188, 0.53], ["O", 0.2131, 0.9175, 0.6048], ["O", 0.9683, 0.082, 0.7269], ["Si", 0.7627, 0.9019, 0.8285], ["O", 0.9492, 0.8423, 0.0573]]}, "structure_after_r2scan": {"lattice_angstrom": [[10.948, 0.024, -0.081], [0.024, 11.472, 0.097], [-0.081, 0.097, 11.194]], "sites_fractional": [["Hf", 0.7139, 0.4881, 0.6675], ["O", 0.8798, 0.4228, 0.6368], ["O", 0.3204, 0.5413, 0.8889], ["O", 0.3106, 0.0138, 0.8486], ["Hf", 0.3049, 0.8963, 0.4359], ["Hf", 0.7237, 0.631, 0.9131], ["Hf", 0.382, 0.2225, 0.4002], ["Hf", 0.3782, 0.5408, 0.5722], ["O", 0.9085, 0.6242, 0.8793], ["O", 0.6866, 0.942, 0.1318], ["O", 0.6821, 0.6577, 0.7267], ["Hf", 0.111, 0.6554, 0.3814], ["O", 0.3902, 0.3644, 0.5343], ["O", 0.139, 0.8439, 0.3629], ["O", 0.1644, 0.4222, 0.09], ["Hf", 0.9898, 0.9593, 0.3713], ["Hf", 0.3485, 0.0252, 0.685], ["O", 0.7638, 0.0939, 0.5824], ["Hf", 0.7402, 0.3141, 0.9746], ["O", 0.7791, 0.642, 0.0863], ["O", 0.8965, 0.6101, 0.3196], ["O", 0.6751, 0.8253, 0.5111], ["O", 0.1654, 0.583, 0.2296], ["O", 0.4749, 0.0804, 0.0668], ["O", 0.2184, 0.5181, 0.6747], ["Hf", 0.563, 0.7636, 0.64], ["O", 0.9254, 0.8819, 0.5236], ["O", 0.7285, 0.8088, 0.9347], ["Hf", 0.8254, 0.7313, 0.446], ["Hf", 0.0295, 0.9265, 0.6612], ["Hf", 0.2384, 0.6584, 0.7847], ["O", 0.7152, 0.4559, 0.8557], ["O", 0.514, 0.6409, 0.5065], ["O", 0.2507, 0.2042, 0.0002], ["Hf", 0.486, 0.4538, 0.8937], ["Hf", 0.9078, 0.4634, 0.4574], ["O", 0.8332, 0.237, 0.827], ["Hf", 0.1914, 0.3481, 0.7265], ["O", 0.3596, 0.3156, 0.7928], ["O", 0.559, 0.2831, 0.9176], ["Hf", 0.8818, 0.2454, 0.2322], ["O", 0.1696, 0.6812, 0.9614], ["O", 0.8781, 0.8388, 0.3049], ["O", 0.7553, 0.567, 0.505], ["O", 0.4123, 0.5967, 0.1895], ["Si", 0.9021, 0.1126, 0.8604], ["Hf", 0.5018, 0.278, 0.6655], ["O", 0.7288, 0.198, 0.1287], ["O", 0.0854, 0.4726, 0.4171], ["O", 0.4988, 0.1573, 0.5292], ["O", 0.059, 0.2751, 0.6164], ["O", 0.2746, 0.6417, 0.4596], ["Hf", 0.4958, 0.4024, 0.2006], ["O", 0.1108, 0.7898, 0.7613], ["O", 0.6792, 0.7111, 0.2824], ["Hf", 0.6242, 0.0091, 0.5238], ["Hf", 0.0883, 0.2711, 0.0175], ["O", 0.8949, 0.8616, 0.7808], ["O", 0.6581, 0.4272, 0.1029], ["O", 0.6465, 0.9005, 0.7311], ["O", 0.422, 0.823, 0.3329], ["O", 0.4545, 0.9139, 0.5777], ["O", 0.1891, 0.2514, 0.4151], ["O", 0.9965, 0.1231, 0.9683], ["O", 0.0576, 0.0683, 0.5083], ["O", 0.321, 0.0564, 0.3879], ["Hf", 0.1586, 0.3956, 0.2741], ["O", 0.5877, 0.501, 0.3171], ["Hf", 0.8571, 0.2359, 0.6224], ["Hf", 0.5053, 0.6736, 0.3228], ["O", 0.3356, 0.3777, 0.2959], ["Hf", 0.7444, 0.5416, 0.2275], ["O", 0.9091, 0.081, 0.2822], ["Hf", 0.2704, 0.5601, 0.0705], ["O", 0.0638, 0.2589, 0.2096], ["O", 0.5154, 0.4686, 0.7003], ["O", 0.6779, 0.3143, 0.6343], ["Hf", 0.6062, 0.0818, 0.1859], ["O", 0.7855, 0.0279, 0.885], ["O", 0.3902, 0.6931, 0.6968], ["Hf", 0.7963, 0.8136, 0.1397], ["O", 0.89, 0.2782, 0.4518], ["O", 0.8383, 0.4055, 0.2914], ["O", 0.6218, 0.0308, 0.3569], ["O", 0.0909, 0.3547, 0.8581], ["O", 0.9844, 0.6594, 0.5133], ["O", 0.9008, 0.3292, 0.0606], ["O", 0.5486, 0.6043, 0.9431], ["Hf", 0.0031, 0.7567, 0.9137], ["O", 0.5092, 0.236, 0.2696], ["O", 0.2514, 0.1698, 0.6261], ["Hf", 0.4015, 0.1532, 0.9275], ["O", 0.4873, 0.1245, 0.7538], ["O", 0.4007, 0.4179, 0.0506], ["Si", 0.1336, 0.1867, 0.5307], ["O", 0.2141, 0.9234, 0.6037], ["O", 0.9703, 0.0807, 0.7339], ["Si", 0.7578, 0.9019, 0.8285], ["O", 0.9528, 0.8354, 0.0588]]}, "run_times": ["r²SCAN and HSE06 on the channel's crystal in our DFT code (8 atoms): 44 s on 16 vCPUs (Intel Xeon).", "melt, quench and vibrations of the glass with PET-MAD, 6 runs (99 atoms): 1,576 to 2,757 s each on 4 vCPUs (AMD EPYC).", "r²SCAN relaxation of the glass in our DFT code, 6 runs (99 atoms): 158 to 299 s each on 16 vCPUs (AMD EPYC, Intel Xeon).", "levels of the glass in our DFT code, once with HSE06 and twice with dielectric-dependent PBE0, 6 runs (99 atoms): 419 to 753 s each on 16 vCPUs (AMD EPYC, Intel Xeon).", "melt and quench of the insulator on the channel with PET-MAD, 10 runs (227 atoms): 468 to 1,348 s each on 16 vCPUs (AMD EPYC, Intel Xeon).", "r²SCAN relaxation of the stack in our DFT code, 10 runs (227 atoms): 313 to 645 s each on 16 vCPUs (AMD EPYC, Intel Xeon)."]}